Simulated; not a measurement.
{"formula": "Ga2TeS4", "space_group": "I4/m", "property": "point defect", "of": {"defect": "Ga vacancy"}, "method": {"name": "HSE06 supercell at one k-point, with the atoms held where r²SCAN+rVV10 left them after a search in PBEsol, and corrected for its size", "program": "VASP 6.6.1, with our DFT code for the band gap and the permittivities, and pydefect 0.10.1 for the correction"}, "notes": ["Charges from +3 to −3 were calculated, in a supercell of 56 atoms whose images lie 11.9 Å apart. There, at one mean-value k-point, away from Γ, VASP relaxed 23 defect structures with PBEsol, and then, with r²SCAN+rVV10, the best at each charge that the defect held. A relaxation stops, often at its first step in the second functional, once it is predicted to gain under 4 meV more in the first or 8 meV in the second, and that gain is counted. One that runs out of steps may have up to 50 meV left. The size correction (after Kumagai and Oba) uses a static permittivity of 8 to 21 by axis.", "The remaining notes are on the crystal's structure and ground state.", "The gap in r²SCAN+rVV10 is typically 20 to 30% too narrow, by our tests."], "caution": "Some of these results are doubtful; see the notes after them.", "values": {"stable_charges": null, "transition_levels": null}, "structure": {"cell": {"a": 7.246, "c": 6.138}, "sites": [["Ga", "4d", 0, 0.5, 0.25], ["Te", "2a", 0, 0, 0], ["S", "8h", 0.1662, 0.333, 0]], "relaxed_in": "r²SCAN+rVV10", "starting_structure": "a calculated one from the Alexandria database"}, "ground_state": {"method": "r²SCAN+rVV10", "program": "our DFT code", "energy_above_hull_meV_per_atom": 8, "magnetic_order": "none"}, "notes_on_the_results": {"notes": ["VASP then ran HSE06 on eight of the defect's structures and on the perfect cell, with the atoms held. Those are the states that were stable in r²SCAN or might become so, and the hybrid hasn't tested any other charge. The valence-band top is the perfect cell's highest level, moved by r²SCAN's step from its k-point to the true top, and the gap of 2.6 eV is HSE06's by our DFT code. These values leave out spin–orbit coupling, which hardly changes the ground state's gap.", "Its levels in HSE06 aren't settled, since not every run finished soundly.", "Counting from the valence-band top, the study from r²SCAN+rVV10's energies, in the same gap, has (+2/+1) at 0.13 eV; (+1/0) at 0.15 eV; (0/−1) at 0.31 eV; (−1/−2) at 0.48 eV; (−2/−3) at 0.83 eV. Not all of that study's levels are settled.", "These further numbers aren't settled. By HSE06's own states, at +3, +2, +1, 0, −2 and −3, (+2/+1) lies 0.30 eV above the valence-band top, (+1/0) lies 0.36 eV above the valence-band top, (0/−2) lies 0.37 eV above the valence-band top and (−2/−3) lies 0.65 eV above the valence-band top."], "on_the_method": {"known_error": "This sort of defect wasn't checked systematically, but donors' levels deeper than 0.1 eV were 0.3 eV from measured ones on average, and anion vacancies' 0.5 eV."}}, "run_times": {"this_property": ["Our DFT code, r²SCAN single point, 2 runs (7 atoms): 8 s (4×4×4 k-mesh) and 10 s (256 k-points) on 4 vCPUs (AMD EPYC).", "Our DFT code, r²SCAN single point with band energies, 4 runs (7 atoms, 4×4×4 k-mesh): from 7 s (bands at 36 k-points) to 12 s (bands at 79 k-points) on 4 vCPUs (AMD EPYC), summing to 35 s.", "Our DFT code, HSE06 single point with band energies (7 atoms, 4×4×4 k-mesh, bands at 4 k-points): 46 s on 16 vCPUs (AMD EPYC).", "Our DFT code, r²SCAN single point with band energies (7 atoms, 108 k-points, bands at 4 k-points): 7 s on 4 vCPUs (AMD EPYC).", "Our DFT code, r²SCAN DFPT Γ-point phonons, permittivity and Born charges with their ground state (7 atoms, 96 k-points, further k-points of its own for the field's response): 15 s on 16 vCPUs (AMD EPYC).", "pydefect, finite-size charge corrections, 61 runs: 2 to 4 s each on 4 vCPUs, summing to 2.5 min.", "Its runs, timed or not, include those on the perfect crystal, and the semilocal search for the defect's structures."]}}